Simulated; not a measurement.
{"formula": "La2Hf2O7", "space_group": "Fd-3m", "property": "the electronic and static permittivities, Born charges and optical vibrations at Γ", "method": {"name": "the dielectric response, starting from the crystal as relaxed in r²SCAN+D4", "program": "our DFT code", "run_in": "r²SCAN+D4", "as_run": ["Our DFT code calculated the response to a field by perturbation theory in r²SCAN, and the vibrations at Γ from displacements in r²SCAN+D4, for the relaxed crystal."], "by_quantity": ["birefringence: r²SCAN, of the electrons alone, at long wavelengths; in size", "electronic permittivity: r²SCAN", "refractive index: r²SCAN, of the electrons alone, at long wavelengths"], "in_general": "Perturbation theory gives the electronic permittivity and, except in most magnets, the Born charges. Where it can't take the ground state's functional, another stands in. Harmonic vibrations give the ions' part. Against measurements, r²SCAN's electronic permittivity was typically 5% off (HSE06's 2%), at worst 31% high or 66% low, and the top frequency 3%. Across 120 crystals, r²SCAN's static permittivity was typically 4% off below 20, and 21% above. Our DFT code gives the electrons' response and force constants. A repeat uses VASP. Our own scripts take slopes where runs give only forces or Berry phases, impose symmetry and sum rules, find the modes, and apply Gonze and Lee's formulas."}, "notes": ["Our DFT code calculated the response to a field by perturbation theory in r²SCAN, and the vibrations at Γ from displacements in r²SCAN+D4, for the relaxed crystal."], "values": {"electronic_permittivity": "4.31 (in r²SCAN)", "static_permittivity": 26.2, "refractive_index": "2.075 (in r²SCAN)", "birefringence": "0 (in r²SCAN)", "lowest_optical_vibration_at_Γ_in_cm⁻¹": 54, "highest_vibration_at_Γ_without_the_longitudinal_shift_in_cm⁻¹": 761, "highest_vibration_at_Γ_with_the_longitudinal_shift_in_cm⁻¹": 761}, "structure": {"origin_choice": 2, "cell": {"a": 10.753}, "sites": [["La", "16c", 0, 0, 0], ["Hf", "16d", 0.5, 0.5, 0.5], ["O", "8a", 0.125, 0.125, 0.125], ["O", "48f", 0.4199, 0.125, 0.125]], "relaxed_in": "r²SCAN+D4", "starting_structure": "a calculated one from the Materials Project"}, "notes_on_the_results": {"notes": ["Electronic permittivity ε∞, with the ions held: 4.31. Well below the gap and above the vibrations, the mean gives a refractive index of 2.075.", "Born charges in e, as means over directions: La +4.12, Hf +5.41 (principal values +4.72, +5.76 and +5.76), O1 −2.81, O2 −2.71 (principal values −3.76, −2.42 and −1.94).", "Static permittivity, with the ions free and the cell held: 26.2. Of the 21.9 that the ions add to the mean, 9.09 comes from the vibration at 291 cm⁻¹ (kinetic energy 55% O, 33% Hf and 12% La), 6.22 from that at 168 cm⁻¹ (59% Hf, 29% O and 12% La) and 3.87 from that at 135 cm⁻¹ (84% La). The lowest vibration that adds 0.1 or more is at 87 cm⁻¹ (49% Hf and 46% La), and adds 1.56. The polar vibrations' mean frequency, weighted by what each adds and taken over inverse squares, is 171 cm⁻¹.", "Optical vibrations at Γ, without the longitudinal shift, run from 54 to 761 cm⁻¹, and number 63. The lowest one's kinetic energy is 97% La, and the highest one's 100% O. With the field that a long polar wave brings, the polar vibrations reach 650 cm⁻¹ at most, so the highest frequency is still the 761 of one that isn't polar."]}, "run_times": {"this_calculation": ["Our DFT code, r²SCAN+D4 finite-difference Γ-point phonons with their ground state (22 atoms, 3×3×3 k-mesh): 33 s on 16 vCPUs (AMD EPYC).", "Our DFT code, r²SCAN DFPT permittivity and Born charges with their ground state (22 atoms, 3×3×3 k-mesh, further k-points of its own for the field's response): 16 s on 16 vCPUs (AMD EPYC).", "Together these used 13 vCPU-minutes."]}}